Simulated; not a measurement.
{"formula": "Pd2Au6Sn", "space_group": "P4_2/mnm", "property": "Mössbauer parameters", "of": {"nucleus": "119Sn"}, "method": {"name": "r²SCAN", "program": "dft", "known_error": "In our tests its isomer shifts missed 27 measured ones by 0.12 mm/s on average, and its splittings were typically a quarter off, and too large for tin(II)."}, "notes": ["The parameters are for atoms at rest. Velocities are for the γ ray of 23.87 keV. The splitting has the sign of eQVzz, for the excited level's tabulated quadrupole moment Q of −132 mb (Stone, IAEA, INDC(NDS)-0833, 2021).", "The isomer shift is against CaSnO₃ or SnO₂, from the density at the nucleus by a straight line that is fitted to the measured shifts of 27 sites. How well it ranks similar crystals hasn't been tested.", "Spin–orbit coupling is left out, which can move the gradients at and beside Au and Sn. In our tests it moved some heavy elements' by next to nothing, and Bi's in Bi₂Se₃ by over half."], "structure": {"cell": {"a": 8.672, "c": 4.153}, "sites": [["Pd", "4f", 0.3605, 0.3605, 0], ["Au", "4g", 0.3093, 0.6907, 0], ["Au", "8i", 0.0168, 0.3336, 0], ["Sn", "2a", 0, 0, 0]], "relaxed_in": "r²SCAN", "starting_structure": "a calculated one from the Alexandria database"}, "values": {"sites": {"Sn": {"isomer_shift_mm_per_s": 1.8, "quadrupole_splitting_mm_per_s": -1.23, "Vzz_1e21_V_per_m2": 14.3, "asymmetry": 0.49, "Vzz_axis": "at right angles to c"}}}, "ground_state": {"method": "r²SCAN", "program": "dft", "energy_above_hull_meV_per_atom": 32, "magnetic_order": "none"}, "notes_on_the_results": {"notes": ["By Löwdin's projections, Sn's valence shell holds 1.50 s and 2.77 p electrons, of which the p orbital along the axis of Vzz holds 0.89 electrons, and the two across it 0.94 each on average. These counts move charge from anions to cations, so they compare only between sites with like neighbours, and to about 0.03 electron. In our tests an imbalance of under 0.2 electron followed the gradient poorly. In a few test crystals an s electron was worth about +3.6 mm/s of shift, and a p electron −0.4."]}, "run_times": {"this_property": ["r²SCAN single point with electric field gradients (18 atoms, 648 k-points): 30 s on 16 vCPUs (Intel Xeon).", "r²SCAN single point with electric field gradients (18 atoms, 256 k-points): 52 s on 4 vCPUs (Intel Xeon).", "r²SCAN single point (18 atoms, 256 k-points): 85 s on 4 vCPUs (Intel Xeon).", "Together these used 17 vCPU-minutes."]}}